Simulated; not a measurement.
{"formula": "WCl6", "space_group": "P-3m1", "property": "phonon spectrum", "method": {"name": "harmonic phonons by finite displacements in r²SCAN+rVV10", "program": "The DFT code for the forces and phonopy 4.13 for the interpolation, with our own scripts for the force constants and sums", "known_error": "In our tests of r²SCAN on insulators without moments, the highest optical frequency at Γ, without any longitudinal shift, was typically 1.3% from the measured one (91 crystals) and the entropy at 298 K 1.2% (62), with nine in ten within about 6 and 4%, but one soft polar mode was 30% too low."}, "notes": ["The force constants are from frozen waves at 4 distinct wavevectors, on a superlattice that is at least 11 Å across.", "The LO–TO splitting is from Born charges and ε∞ found by perturbation theory with r²SCAN.", "The sums over the modes are given whether or not the crystal survives to each temperature, and leave out anharmonicity and thermal expansion.", "The low modes, which move whole molecules or free atoms against one another, weren't tested against measurement.", "An instability between the calculated wavevectors could be missed, as could a weak one to a uniform strain.", "The Debye temperature is that of a Debye spectrum with the same mean frequency, and can lie far from the usual one, which rests on the sound waves.", "The dispersion's lines are in the reciprocal axes of the conventional cell, and run from Γ up to the wave that doubles the primitive cell. A point with * is interpolated, which is least sure for the lowest branches, and can make a real mode imaginary. At ζ = 0 the longitudinal modes have their shift for that direction.", "The values leave out spin–orbit coupling."], "caution": "Some of these results are doubtful; see the notes after them.", "structure": {"cell": {"a": 10.423, "c": 5.618}, "sites": [["W", "1a", 0, 0, 0], ["W", "2d", "1/3", "2/3", 0.4877], ["Cl", "6i", 0.1037, 0.8963, 0.2353], ["Cl", "6i", 0.2297, 0.7703, 0.7234], ["Cl", "6i", 0.437, 0.563, 0.2521]], "relaxed_in": "r²SCAN+rVV10", "starting_structure": "a calculated one from the Materials Project"}, "values": {"has_imaginary_modes": false, "highest_frequency_cm-1": 410, "optical_frequencies_at_gamma_cm-1": [32, 32, 41, 42, 50, 50, 51, 51, 60, 60, 74, 74, 75, 79, 79, 110, 111, 121, 121, 129, 129, 130, 130, 132, 161, 161, 163, 165, 172, 175, 175, 175, 175, 205, 205, 205, 205, 206, 206, 210, 211, 214, 324, 324, 324, 324, 326, 326, 332, 333, 341, 341, 347, 372, 372, 372, 372, 407, 409, 410], "frequencies_at_zone_boundary_cm-1": {"M": [22, 23, 28, 29, 30, 39, 43, 43, 46, 56, 59, 59, 63, 69, 72, 73, 74, 78, 113, 120, 121, 121, 123, 127, 128, 129, 132, 165, 167, 167, 168, 168, 170, 176, 176, 177, 203, 204, 204, 207, 207, 208, 211, 213, 213, 323, 324, 325, 325, 327, 327, 333, 339, 340, 350, 352, 352, 382, 383, 383, 408, 409, 410], "A": [36, 36, 45, 45, 53, 53, 55, 57, 57, 61, 61, 62, 64, 64, 67, 67, 68, 76, 102, 105, 105, 108, 108, 109, 109, 115, 121, 168, 168, 171, 171, 175, 175, 179, 180, 184, 204, 205, 206, 209, 209, 209, 209, 209, 209, 326, 326, 329, 329, 332, 332, 343, 343, 349, 349, 351, 351, 357, 373, 382, 407, 408, 409], "L": [40, 45, 46, 46, 46, 49, 55, 55, 58, 58, 61, 64, 64, 65, 67, 69, 73, 76, 104, 105, 107, 108, 108, 109, 110, 114, 115, 170, 170, 171, 171, 172, 174, 179, 180, 182, 204, 205, 205, 208, 208, 209, 210, 211, 211, 326, 327, 329, 330, 331, 332, 339, 342, 344, 345, 350, 353, 366, 374, 377, 408, 408, 409]}, "dispersion_cm-1": {"(ζ, 0, 0)": {"ζ = 0": [0, 0, 0, 32, 32, 41, 42, 50, 50, 51, 51, 60, 60, 74, 74, 75, 79, 79, 110, 111, 121, 121, 129, 129, 130, 130, 132, 161, 163, 165, 172, 175, 175, 175, 175, 176, 205, 205, 205, 205, 206, 206, 210, 211, 214, 324, 324, 324, 324, 326, 326, 333, 333, 341, 347, 372, 372, 372, 372, 384, 407, 409, 410], "ζ = 1/4*": [12, 14, 25, 30, 31, 40, 43, 44, 49, 52, 55, 61, 63, 70, 73, 74, 77, 78, 112, 113, 121, 122, 128, 128, 129, 130, 131, 163, 164, 166, 171, 172, 172, 176, 177, 177, 204, 204, 204, 205, 207, 207, 211, 212, 214, 324, 324, 324, 325, 326, 327, 333, 335, 344, 345, 359, 360, 380, 380, 384, 408, 409, 410], "ζ = 1/2": [22, 23, 28, 29, 30, 39, 43, 43, 46, 56, 59, 59, 63, 69, 72, 73, 74, 78, 113, 120, 121, 121, 123, 127, 128, 129, 132, 165, 167, 167, 168, 168, 170, 176, 176, 177, 203, 204, 204, 207, 207, 208, 211, 213, 213, 323, 324, 325, 325, 327, 327, 333, 339, 340, 350, 352, 352, 382, 383, 383, 408, 409, 410]}, "(ζ, ζ, 0)": {"ζ = 0": [0, 0, 0, 32, 32, 41, 42, 50, 50, 51, 51, 60, 60, 74, 74, 75, 79, 79, 110, 111, 121, 121, 129, 129, 130, 130, 132, 161, 163, 165, 172, 175, 175, 175, 175, 176, 205, 205, 205, 205, 206, 206, 210, 211, 214, 324, 324, 324, 324, 326, 326, 333, 333, 341, 347, 372, 372, 372, 372, 384, 407, 409, 410], "ζ = 1/3*": [25, 25, 25, 30, 30, 30, 49, 49, 49, 56, 56, 56, 66, 66, 73, 74, 75, 75, 118, 118, 119, 121, 121, 126, 128, 131, 131, 166, 167, 167, 168, 168, 168, 176, 176, 177, 203, 203, 203, 207, 207, 208, 211, 213, 213, 324, 324, 324, 325, 326, 326, 337, 337, 339, 350, 351, 351, 383, 383, 383, 409, 409, 410], "ζ = 1/2": [22, 23, 28, 29, 30, 39, 43, 43, 46, 56, 59, 59, 63, 69, 72, 73, 74, 78, 113, 120, 121, 121, 123, 127, 128, 129, 132, 165, 167, 167, 168, 168, 170, 176, 176, 177, 203, 204, 204, 207, 207, 208, 211, 213, 213, 323, 324, 325, 325, 327, 327, 333, 339, 340, 350, 352, 352, 382, 383, 383, 408, 409, 410]}, "(0, 0, ζ)": {"ζ = 0": [0, 0, 0, 32, 32, 41, 42, 50, 50, 51, 51, 60, 60, 74, 74, 75, 79, 79, 110, 111, 121, 121, 129, 129, 130, 130, 132, 161, 161, 165, 171, 175, 175, 175, 175, 180, 205, 205, 205, 205, 206, 206, 210, 211, 214, 324, 324, 324, 324, 326, 326, 333, 341, 341, 346, 372, 372, 372, 372, 382, 407, 409, 410], "ζ = 1/4*": [21, 21, 37, 46, 48, 49, 49, 51, 51, 51, 53, 58, 58, 71, 71, 73, 73, 78, 107, 111, 113, 113, 119, 119, 120, 120, 128, 164, 164, 172, 174, 174, 175, 175, 176, 181, 207, 207, 207, 207, 208, 208, 208, 208, 210, 325, 325, 327, 327, 327, 327, 340, 340, 344, 358, 362, 362, 363, 363, 383, 407, 408, 410], "ζ = 1/2": [36, 36, 45, 45, 53, 53, 55, 57, 57, 61, 61, 62, 64, 64, 67, 67, 68, 76, 102, 105, 105, 108, 108, 109, 109, 115, 121, 168, 168, 171, 171, 175, 175, 179, 180, 184, 204, 205, 206, 209, 209, 209, 209, 209, 209, 326, 326, 329, 329, 332, 332, 343, 343, 349, 349, 351, 351, 357, 373, 382, 407, 408, 409]}}, "density_of_states": {"bin_width_cm-1": 25, "percent_of_modes": [1, 9, 16, 1, 12, 2, 9, 5, 14, 0, 0, 0, 3, 14, 5, 3, 5]}, "mean_frequency_cm-1": 188, "mean_frequency_by_element_cm-1": {"W": 140, "Cl": 196}, "debye_temperature_of_the_mean_frequency_K": 360, "widest_gap_cm-1": 109, "branch_groups": [{"branches": 18, "range_cm-1": [0, 79], "kinetic_energy_percent": {"Cl": 75, "W": 25}}, {"branches": 9, "range_cm-1": [102, 132], "kinetic_energy_percent": {"Cl": 100}}, {"branches": 9, "range_cm-1": [161, 184], "kinetic_energy_percent": {"Cl": 69, "W": 31}}, {"branches": 9, "range_cm-1": [203, 214], "kinetic_energy_percent": {"Cl": 100}}, {"branches": 15, "range_cm-1": [323, 384], "kinetic_energy_percent": {"Cl": 89, "W": 11}}, {"branches": 3, "range_cm-1": [407, 410], "kinetic_energy_percent": {"Cl": 100}}], "zero_point_energy_meV_per_atom": 34.9, "vibrational_free_energy_meV_per_atom": {"50 K": 34, "100 K": 29, "200 K": 8, "298 K": -24, "600 K": -162, "1000 K": -404}, "vibrational_entropy_J_per_K_mol_atoms": {"50 K": 5.9, "100 K": 13.8, "200 K": 26.2, "298 K": 34.9, "600 K": 51.5, "1000 K": 64.1}, "isochoric_heat_capacity_J_per_K_mol_atoms": {"50 K": 8.3, "100 K": 14.7, "200 K": 20.8, "298 K": 22.8, "600 K": 24.4, "1000 K": 24.7}, "isochoric_specific_heat_at_298_K_J_per_g_K": 0.403, "mean_on_site_force_constant_N_per_m": {"W": 360, "Cl": 109}, "rms_displacement_along_one_axis_at_298_K_Å": {"W": 0.131, "Cl": 0.169}, "rms_displacement_along_one_axis_at_0_K_Å": {"W": 0.038, "Cl": 0.064}, "rms_displacement_by_axis_at_298_K_Å": {"W": {"c": 0.136, "perpendicular to c": 0.129}, "Cl": {"c": 0.17, "perpendicular to c": 0.168}}}, "measured": ["Measured on WCl6 (R-3): heat capacity 175.4 J/(mol K) (298 K).", "Measured on WCl6 (R-3): heat capacity 175.4 J/(mol K), or 25.06 J/(K·mol of atoms) (298 K).", "Measured on WCl6 (R-3): highest zone-centre phonon 409 cm⁻¹ (powder, 295 K, FT-Raman).", "Measured on WCl6 (R-3): standard entropy 238.5 J/(mol K), or 34.07 J/(K·mol of atoms) (298 K)."], "ground_state": {"method": "r²SCAN+rVV10", "program": "dft", "energy_above_hull_meV_per_atom": 0, "magnetic_order": "none"}, "notes_on_the_results": {"notes": ["The optical frequencies at Γ are without the shift of the longitudinal modes, which takes none above the highest.", "The zone's boundary is listed only where a wave doubles the cell. The softest mode there has 53% of its kinetic energy on Cl and 47% on W, and moves the atoms mostly along c.", "The displacements are rough, since they rest on long waves that slide layers, chains or molecules past one another.", "The remaining notes are on the crystal's structure and ground state.", "In our tests on crystals of molecules, so narrow a gap in r²SCAN+rVV10 was typically 25 to 40% narrower than HSE06's."]}, "run_times": {"this_property": ["r²SCAN+rVV10 single point, 63 runs: from 5 s (21 atoms, 72 k-points) to 86 s (42 atoms, 36 k-points) on 16 vCPUs, summing to 43 min.", "r²SCAN DFPT permittivity and Born charges with their ground state (21 atoms, 36 k-points, further k-points of its own for the field's response): 21 s on 16 vCPUs (AMD EPYC).", "phonopy, phonon spectrum and thermal properties from given force constants (21 atoms): 4 s on 4 vCPUs (AMD EPYC).", "phonopy, phonon density of states from given force constants (21 atoms): 3 s on 4 vCPUs (AMD EPYC).", "phonopy, phonon dispersion from given force constants (21 atoms): 2 s on 4 vCPUs (AMD EPYC).", "Together these used 12 vCPU-hours."]}}